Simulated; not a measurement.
{"formula": "HgCd3Se4", "space_group": "P-43m", "property": "point defect", "of": {"defect": "interstitial Cd"}, "method": {"name": "HSE06 supercell at one k-point, with the atoms held where r²SCAN+rVV10 left them after a search in PBEsol, and corrected for its size", "program": "VASP 6.6.1, with our DFT code for the band gap and the permittivities, and pydefect 0.10.1 for the correction"}, "notes": ["Charges from +2 to 0 were calculated, in a supercell of 48 atoms whose images lie 10.6 Å apart. There, at one mean-value k-point, away from Γ, VASP relaxed seven defect structures with PBEsol, and then, with r²SCAN+rVV10, the best at each charge that the defect held. A relaxation stops, often at its first step in the second functional, once it is predicted to gain under 4 meV more in the first or 8 meV in the second, and that gain is counted. One that runs out of steps may have up to 50 meV left. The size correction (after Kumagai and Oba) uses a static permittivity of 13.1.", "Only its likeliest places were calculated, so a lower one may have been missed. Only the nearest neighbours are listed, so longer bonds may be left out.", "A shallow level's depth isn't the hybrid's own, since the model takes its mass and permittivity from the study in r²SCAN.", "The remaining notes are on the crystal's structure and ground state.", "Without spin–orbit coupling, a narrow gap in r²SCAN+rVV10 of a compound of Sb, Te, Hg or Tl can be too wide as well as too narrow.", "With spin–orbit coupling a gap in r²SCAN+rVV10 is usually too narrow, so it needn't be nearer the real one than the gap without."], "caution": "Some of these results are doubtful; see the notes after them.", "values": {"host_band_gap_eV": 1.07, "stable_charges": [2, 1, 0], "further_charges_may_be_stable": true, "transition_levels": [{"charges": "+2/+1", "above_valence_band_eV": 1.04, "below_conduction_band_eV": 0.03, "kind": "shallow donor"}, {"charges": "+1/0", "above_valence_band_eV": 1.07, "below_conduction_band_eV": 0.0, "kind": "shallow donor"}]}, "structure": {"cell": {"a": 6.112}, "sites": [["Hg", "1a", 0, 0, 0], ["Cd", "3c", 0, 0.5, 0.5], ["Se", "4e", 0.2516, 0.2516, 0.2516]], "relaxed_in": "r²SCAN+rVV10", "starting_structure": "a calculated one from the Alexandria database"}, "ground_state": {"method": "r²SCAN+rVV10", "program": "our DFT code", "energy_above_hull_meV_per_atom": 9, "magnetic_order": "none"}, "notes_on_the_results": {"notes": ["VASP then ran HSE06 on two of the defect's structures and on the perfect cell, with the atoms held. Those are the states that were stable in r²SCAN or might become so, and the hybrid hasn't tested any other charge. The valence-band top is the perfect cell's highest level, moved by r²SCAN's step from its k-point to the true top, and the gap of 1.1 eV is HSE06's by our DFT code. These values leave out spin–orbit coupling, which narrows the ground state's gap by 0.11 eV.", "As the Fermi level rises through the gap, the defect's charge goes from +2 to +1, then 0. (+2/+1) is shallow: no deeper state of its electron was found, and a hydrogen-like model with a calculated band mass of 0.083 free-electron masses binds it by roughly 0.027 eV. (+1/0) is shallow: no deeper state of its electron was found, and a hydrogen-like model with a calculated band mass of 0.083 free-electron masses binds it by under 0.01 eV. No negative state was found to be stable in the gap.", "Counting from the valence-band top, the study from r²SCAN+rVV10's energies, in the same gap, has (+2/+1) shallow, about 0.027 eV from the conduction-band bottom by a hydrogen-like model; (+1/0) shallow, under 0.01 eV from the conduction-band bottom by a hydrogen-like model.", "At a charge of +2, it has 4 Se at 2.68 Å and 6 Cd at 3.18 Å.", "No run was made at a negative charge, since the search stops where PBEsol shows no level of the defect's own for more electrons, so such a state isn't ruled out."], "on_the_method": {"known_error": "This sort of defect wasn't checked systematically, but donors' levels deeper than 0.1 eV were 0.3 eV from measured ones on average, and anion vacancies' 0.5 eV."}}, "run_times": {"this_property": ["Our DFT code, r²SCAN single point, 2 runs (8 atoms): 7 s (54 k-points) and 10 s (256 k-points) on 4 vCPUs (AMD EPYC).", "Our DFT code, r²SCAN single point with band energies, 2 runs (8 atoms, 5×5×5 k-mesh): 6 s (bands at 2 k-points) and 14 s (bands at 36 k-points) on 4 vCPUs (AMD EPYC).", "Our DFT code, HSE06 single point (8 atoms, 5×5×5 k-mesh): 26 s on 16 vCPUs (AMD EPYC).", "Our DFT code, r²SCAN single point with band energies (8 atoms, 5×5×5 k-mesh, bands at 4 k-points): 6 s on 4 vCPUs (Intel Xeon 6975P-C).", "Our DFT code, r²SCAN DFPT Γ-point phonons, permittivity and Born charges with their ground state (8 atoms, 256 k-points, further k-points of its own for the field's response): 2.3 min on 4 vCPUs (AMD EPYC 9R45).", "pydefect, finite-size charge corrections, 8 runs: 2 to 4 s each on 4 vCPUs, summing to 24 s.", "Its runs, timed or not, include those on the perfect crystal, and the semilocal search for the defect's structures."]}}